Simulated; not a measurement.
{"formula": "Mo3Zn3C", "space_group": "Fd-3m", "property": "plasma frequency and Fermi velocity", "method": {"name": "r²SCAN", "program": "The DFT code and BoltzTraP2 26.3.1", "known_error": "In our tests on 28 metals, its plasma frequencies missed the measured ones by 13% in the median and were mostly too high, most of all in the magnets Fe and FeSn, at 1.7 and 2.6 times the measured."}, "notes": ["BoltzTraP2 interpolated the bands from 7140 irreducible k-points. The sums over the Fermi surface are at 300 K, without spin–orbit coupling. The plasma frequency is Drude's, unscreened. All electrons are taken to have one mean free path λ, which isn't calculated. Correlations that make electrons heavier are left out."], "caution": "Some of these results are doubtful; see the notes after them.", "structure": {"origin_choice": 2, "cell": {"a": 11.314}, "sites": [["Mo", "48f", 0.4363, 0.125, 0.125], ["Zn", "16c", 0, 0, 0], ["Zn", "32e", 0.2094, 0.2094, 0.2094], ["C", "16d", 0.5, 0.5, 0.5]], "relaxed_in": "r²SCAN", "starting_structure": "a calculated one from the Alexandria database"}, "values": {"plasma_frequency_eV": 1.17, "rms_fermi_velocity_1e5_m_per_s": 2.65, "resistivity_times_mean_free_path_1e-16_ohm_m2": 98.4}, "ground_state": {"method": "r²SCAN", "program": "dft", "energy_above_hull_meV_per_atom": 0, "magnetic_order": "none"}, "notes_on_the_results": {"notes": ["On their own k-mesh, these sums have 0.096 states per eV and atom at the Fermi level.", "In this method it has few carriers, whose number rests on a slight overlap of the bands, so these figures are only rough.", "The remaining notes are on the crystal's structure and ground state.", "The ground state's bands, in r²SCAN, touch or overlap only slightly, and that functional can close a real gap."]}, "run_times": {"this_property": ["r²SCAN single point with band energies, 24 runs (28 atoms, 5×5×5 k-mesh): from 13 s (bands at 16 k-points) to 6.6 min (bands at 969 k-points) on 16 vCPUs, summing to 57 min.", "BoltzTraP2, band interpolation and Boltzmann transport, 7 runs (28 atoms, 8 bands): from 4 s (16 irreducible k-points) to 2.2 min (2,600 irreducible k-points) on 4 vCPUs (AMD EPYC), summing to 3.1 min.", "BoltzTraP2, band interpolation and Boltzmann transport (28 atoms, 8 bands, 7,140 irreducible k-points): 10 min on 32 vCPUs (AMD EPYC).", "Together these used 21 vCPU-hours."]}}